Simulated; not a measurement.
{"formula": "La3Ni6Zn2", "space_group": "Im-3m", "property": "plasma frequency and Fermi velocity", "method": {"name": "r²SCAN", "program": "The DFT code and BoltzTraP2 26.3.1", "known_error": "In our tests on 28 metals, its plasma frequencies missed the measured ones by 13% in the median and were mostly too high, most of all in the magnets Fe and FeSn, at 1.7 and 2.6 times the measured."}, "notes": ["BoltzTraP2 interpolated the bands from 161 irreducible k-points. The sums over the Fermi surface are at 300 K, without spin–orbit coupling. The plasma frequency is Drude's, unscreened. All electrons are taken to have one mean free path λ, which isn't calculated. Correlations that make electrons heavier are left out."], "structure": {"cell": {"a": 9.085}, "sites": [["La", "12e", 0.298, 0, 0], ["Ni", "24h", 0, 0.3365, 0.3365], ["Zn", "8c", 0.25, 0.25, 0.25]], "relaxed_in": "r²SCAN", "starting_structure": "a calculated one from the Alexandria database"}, "values": {"plasma_frequency_eV": 2.09, "rms_fermi_velocity_1e5_m_per_s": 2.18, "resistivity_times_mean_free_path_1e-16_ohm_m2": 26.7}, "ground_state": {"method": "r²SCAN", "program": "dft", "energy_above_hull_meV_per_atom": 26, "magnetic_order": "none"}, "notes_on_the_results": {"notes": ["On their own k-mesh, these sums have 0.60 states per eV and atom at the Fermi level."]}, "run_times": {"this_property": ["r²SCAN single point with band energies (22 atoms, 5×5×5 k-mesh, bands at 16 k-points): 57 s on 4 vCPUs (Intel Xeon).", "r²SCAN single point with band energies, 6 runs (22 atoms, 5×5×5 k-mesh): from 11 s (bands at 34 k-points) to 84 s (bands at 320 k-points) on 16 vCPUs, summing to 5.0 min.", "BoltzTraP2, band interpolation and Boltzmann transport, 4 runs (22 atoms, 9 bands): from 3 s (16 irreducible k-points) to 4 s (161 irreducible k-points) on 4 vCPUs (AMD EPYC), summing to 14 s.", "Together these used 85 vCPU-minutes."]}}